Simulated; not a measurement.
{"material": "amorphous SiO₂/largely crystalline HfO₂ with an oxide layer of 75% Al and 25% Po", "family": "dipole layers between amorphous silica and largely crystalline hafnia", "design": {"dopant": "Po", "codopant": "Al", "share": 75}, "added_cations_1e14_per_cm2": {"Al": 5.44, "Po": 1.81}, "method": "Learned potentials made this structure. NEP89 quenched the two films, and PET-MAD relaxed them, and then, with every mass set to 25 u, melted the middle of the stack at 5000 K, held it at 3200 K for 4.5 ps, cooled it to 1400 K in 9 ps and then to 100 K, and relaxed it. r²SCAN at 500 eV (PAW, Γ point, dipole correction) then relaxed it for up to 12 steps, towards 0.12 eV/Å. Atoms tagged 0 stayed where the potentials put them, and those tagged 2 moved as one body. The undoped stacks' and crystalline oxides' values were calculated beforehand in the DFT code, with the same PAW files. A threshold shift is the vacuum step of a blank, which is the same stack with a layer of HfO₂, less this stack's.", "check_against_measurements": "This method missed its check: for six elements, differences between mean shifts were 0.32 V off, where 0.25 was allowed and predicting no change gives 0.44. That supports a large change's direction, and not its size. The other quantities are unchecked. Measured with Al alone, in other stacks: +40 mV for each 10¹⁴/cm² (Suarez-Segovia et al., IEEE Electron Device Letters), and +0.12 V for 0.56 nm of its oxide (Zheng et al., IEEE Transactions on Electron Devices, 2022). No measured shift was compared for Po.", "limits": "There is no silicon channel, gate metal or fixed charge, and the layer was put at the interface by hand. The potentials have no explicit long-range electrostatics. PET-MAD's energies favour large dipoles more than r²SCAN's do, so it probably exaggerates differences between layers. The slab's free faces can set its gap. The melt's height is fixed by an assumed volume for each oxide, which the added thickness mostly repeats.", "note": "This is one small glass. Its step scatters from glass to glass by 0.6 to 1.2 V, depending on the layer, so only the mean of many is a prediction. A state's shares are as the DFT code divides it among the atoms, and another division would give other shares.", "zero_of_the_shifts": "The blank only adds HfO₂ to HfO₂, which should shift nothing, yet its vacuum step lies 0.26 ± 0.05 V from that of the stack with no layer, for an unknown cause. So the zero of these shifts is unsure by about that much, and those from the blank were mostly more negative than the measured ones.", "threshold_shift_of_all_cells_V": {"mean": -0.368, "standard_error": 0.079, "cells": 126, "mean_from_the_stack_with_no_layer": -0.106}, "r2SCAN": {"vacuum_step_hafnia_less_silica_eV": -0.631, "slab_gap_eV": 2.835, "highest_filled_state_shares": {"O": 0.95, "Si": 0.0, "Hf": 0.04, "Po": 0.0, "Al": 0.0}, "lowest_empty_state_shares": {"O": 0.47, "Si": 0.03, "Hf": 0.06, "Po": 0.43, "Al": 0.01}, "threshold_shift_V": -0.83, "largest_force_left_eV_per_angstrom": 0.083, "dopants": {"Al": {"effective_coordination_number": 4.04, "oxygen_bond_angstrom": 1.779, "share_of_its_oxygens_on_Si": 0.45, "share_of_its_oxygens_on_Hf": 0.59}, "Po": {"effective_coordination_number": 3.21, "oxygen_bond_angstrom": 2.064, "share_of_its_oxygens_on_Si": 0.43, "share_of_its_oxygens_on_Hf": 0.71}}, "Si_O_Si_bridges": 40, "oxygens_on_one_Si": 16, "O_O_bonds": 0}, "structure_from_the_learned_potentials": {"cell_angstrom": [10.5, 10.5, 29.0], "elements": "O Si O O O O O O O O O O O Si Si Si O O Si Si O O O O Si Si O Si Si O Si O Si O O O O Si O Si Si O O O Si O O O O O Si O O O O O O O Si O Si O Si O O Si Si Si Si O O O Hf O O Hf Hf O O O O O O O O O O O O Hf O O O Hf O Hf O O O O O O Hf O Hf O O Hf Hf Hf O O Hf O O O Hf Hf O O O O Hf O Hf Hf O Hf O Hf O Hf O O Hf Hf O O O Hf O O O Hf O Po Al O O O O Al O O O O Al Al Al O O O Al O Po", "tags": "011001110001000011001101111100011001001110000010100101100001111000110011111211222221112122211112112122211122112122221122112121221122211222111212111111111111111111111", "positions_angstrom": [[9.02, 7.674, 6.339], [9.542, 1.956, 11.866], [3.544, 5.676, 10.397], [6.569, 7.898, 8.948], [5.704, 0.952, 7.99], [6.444, 4.435, 13.756], [5.013, 2.212, 14.514], [2.629, 1.812, 9.895], [7.184, 9.766, 6.401], [5.627, 4.313, 5.772], [6.888, 3.154, 7.657], [0.667, 4.793, 12.695], [9.786, 10.264, 6.298], [10.114, 6.482, 6.677], [3.222, 9.884, 6.619], [6.782, 3.162, 6.029], [0.488, 2.272, 11.216], [3.633, 8.101, 11.426], [4.653, 4.762, 7.038], [9.652, 3.538, 6.313], [5.823, 6.329, 10.766], [1.309, 7.015, 10.894], [3.261, 10.345, 8.171], [4.31, 0.991, 16.69], [6.422, 5.973, 14.352], [2.044, 5.963, 9.887], [1.884, 9.728, 10.322], [1.991, 8.465, 11.349], [9.175, 4.836, 8.935], [6.327, 1.685, 5.538], [5.993, 0.391, 6.466], [6.858, 10.246, 10.178], [4.35, 6.641, 11.4], [0.166, 2.249, 6.172], [3.303, 5.57, 6.614], [8.93, 5.973, 12.839], [5.41, 5.811, 8.004], [2.508, 6.942, 7.031], [6.482, 1.43, 12.318], [7.052, 9.27, 16.819], [7.658, 8.901, 9.639], [2.224, 7.022, 8.623], [3.272, 8.268, 6.538], [9.987, 6.098, 8.269], [8.67, 9.215, 6.829], [1.891, 0.118, 5.997], [8.263, 8.152, 10.912], [4.352, 3.371, 7.875], [5.964, 2.385, 10.05], [10.084, 5.055, 5.866], [0.534, 0.724, 6.701], [9.636, 4.687, 10.478], [1.067, 7.062, 6.319], [2.74, 3.269, 12.159], [8.402, 8.433, 16.944], [8.748, 9.251, 8.451], [8.274, 3.358, 5.457], [9.363, 3.619, 7.896], [5.638, 2.512, 8.463], [6.946, 9.953, 15.332], [6.97, 1.236, 10.756], [0.267, 6.938, 15.004], [9.701, 4.724, 12.086], [4.597, 10.316, 5.898], [0.81, 0.624, 8.33], [6.348, 6.304, 9.204], [1.879, 2.988, 10.765], [3.517, 6.393, 14.336], [2.168, 0.381, 9.22], [7.698, 5.417, 9.199], [8.514, 1.679, 10.629], [1.603, 4.355, 9.84], [0.973, 5.942, 16.719], [7.147, 0.265, 17.592], [3.876, 3.927, 17.24], [2.183, 0.906, 23.11], [2.156, 7.856, 18.974], [5.341, 5.782, 18.364], [3.932, 7.305, 23.542], [3.932, 10.112, 23.483], [7.43, 10.114, 23.49], [7.434, 2.055, 23.541], [3.932, 4.862, 23.488], [2.664, 1.903, 18.567], [7.341, 3.644, 19.862], [2.569, 5.131, 14.734], [9.172, 4.909, 21.534], [9.128, 3.035, 17.99], [9.181, 7.63, 21.727], [9.181, 0.908, 23.113], [5.681, 10.157, 21.529], [8.475, 1.643, 15.463], [0.612, 7.984, 17.449], [5.954, 7.42, 19.257], [9.816, 5.898, 18.0], [2.182, 6.156, 23.115], [2.305, 9.699, 17.994], [3.956, 3.762, 19.954], [9.171, 10.157, 21.528], [5.827, 8.503, 17.56], [7.43, 4.864, 23.496], [5.681, 4.908, 21.533], [5.683, 0.907, 23.114], [10.053, 4.621, 15.502], [5.61, 3.438, 18.845], [4.059, 8.424, 19.719], [3.932, 2.053, 23.54], [0.433, 3.493, 22.015], [2.665, 2.391, 16.48], [2.125, 3.96, 19.226], [2.18, 4.904, 21.532], [9.801, 10.102, 18.405], [3.934, 8.742, 22.012], [2.183, 2.378, 21.723], [5.682, 7.63, 21.729], [2.18, 10.153, 21.527], [6.396, 1.57, 15.935], [9.055, 4.565, 19.329], [0.43, 10.112, 23.48], [0.433, 7.305, 23.54], [1.237, 8.868, 12.692], [7.629, 9.017, 19.725], [0.433, 8.742, 22.01], [7.681, 6.098, 15.32], [7.432, 3.498, 22.017], [10.029, 2.766, 16.296], [7.434, 7.306, 23.543], [3.933, 3.493, 22.014], [0.292, 3.64, 19.938], [3.908, 0.408, 18.548], [0.434, 2.053, 23.539], [9.181, 6.159, 23.118], [5.684, 2.38, 21.728], [6.438, 3.107, 17.047], [9.045, 10.218, 14.51], [5.683, 6.158, 23.118], [9.182, 2.381, 21.726], [0.431, 4.863, 23.486], [1.603, 2.669, 14.793], [9.336, 7.829, 18.652], [2.906, 6.701, 16.984], [2.182, 7.627, 21.725], [0.427, 8.253, 19.932], [7.432, 8.747, 22.014], [9.023, 3.329, 12.596], [8.278, 0.509, 19.393], [8.008, 7.55, 12.5], [5.435, 1.495, 19.193], [8.813, 8.522, 13.681], [0.341, 9.652, 15.34], [0.845, 1.256, 16.784], [9.304, 6.0, 14.672], [1.796, 5.882, 18.955], [4.952, 6.125, 15.277], [9.519, 0.758, 12.928], [1.304, 3.874, 17.255], [1.837, 3.928, 13.61], [1.148, 8.339, 14.337], [4.278, 5.628, 16.968], [7.814, 6.538, 19.389], [6.458, 7.117, 13.226], [4.123, 5.97, 12.875], [0.723, 9.964, 17.144], [2.842, 7.806, 14.476], [5.265, 3.096, 12.746]]}, "structure_after_r2SCAN": {"cell_angstrom": [10.5, 10.5, 29.0], "elements": "O Si O O O O O O O O O O O Si Si Si O O Si Si O O O O Si Si O Si Si O Si O Si O O O O Si O Si Si O O O Si O O O O O Si O O O O O O O Si O Si O Si O O Si Si Si Si O O O Hf O O Hf Hf O O O O O O O O O O O O Hf O O O Hf O Hf O O O O O O Hf O Hf O O Hf Hf Hf O O Hf O O O Hf Hf O O O O Hf O Hf Hf O Hf O Hf O Hf O O Hf Hf O O O Hf O O O Hf O Po Al O O O O Al O O O O Al Al Al O O O Al O Po", "tags": "011001110001000011001101111100011001001110000010100101100001111000110011111211222221112122211112112122211122112122221122112121221122211222111212111111111111111111111", "positions_angstrom": [[9.02, 7.674, 6.339], [9.64, 1.928, 11.796], [3.555, 5.656, 10.403], [6.569, 7.898, 8.948], [5.704, 0.952, 7.99], [6.659, 4.397, 13.622], [5.07, 2.328, 14.553], [2.694, 1.806, 9.844], [7.184, 9.766, 6.401], [5.627, 4.313, 5.772], [6.888, 3.154, 7.657], [0.839, 4.767, 12.553], [9.786, 10.264, 6.298], [10.114, 6.482, 6.677], [3.222, 9.884, 6.619], [6.782, 3.162, 6.029], [0.575, 2.257, 11.131], [3.685, 8.094, 11.348], [4.653, 4.762, 7.038], [9.652, 3.538, 6.313], [5.846, 6.298, 10.753], [1.338, 7.013, 10.884], [3.261, 10.345, 8.171], [4.774, 0.913, 16.583], [6.701, 5.918, 14.266], [2.065, 5.955, 9.877], [1.893, 9.724, 10.299], [2.05, 8.458, 11.302], [9.175, 4.836, 8.935], [6.327, 1.685, 5.538], [5.993, 0.391, 6.466], [6.9, 10.248, 10.212], [4.386, 6.632, 11.373], [0.166, 2.249, 6.172], [3.303, 5.57, 6.614], [9.124, 5.942, 12.81], [5.41, 5.811, 8.004], [2.508, 6.942, 7.031], [6.546, 1.498, 12.33], [7.437, 9.258, 16.649], [7.671, 8.896, 9.64], [2.224, 7.022, 8.623], [3.272, 8.268, 6.538], [9.987, 6.098, 8.269], [8.67, 9.215, 6.829], [1.891, 0.118, 5.997], [8.339, 8.14, 10.873], [4.352, 3.371, 7.875], [5.986, 2.382, 10.046], [10.084, 5.055, 5.866], [0.534, 0.724, 6.701], [9.664, 4.651, 10.455], [1.067, 7.062, 6.319], [2.871, 3.286, 12.06], [8.85, 8.513, 16.723], [8.748, 9.251, 8.451], [8.274, 3.358, 5.457], [9.363, 3.619, 7.896], [5.638, 2.512, 8.463], [7.256, 9.946, 15.173], [7.011, 1.255, 10.76], [0.545, 6.937, 14.912], [9.835, 4.678, 12.053], [4.597, 10.316, 5.898], [0.81, 0.624, 8.33], [6.348, 6.304, 9.204], [1.96, 2.997, 10.706], [3.764, 6.442, 14.357], [2.168, 0.381, 9.22], [7.698, 5.417, 9.199], [8.547, 1.72, 10.599], [1.638, 4.352, 9.775], [1.414, 5.906, 16.54], [7.525, 0.254, 17.43], [4.302, 3.933, 17.106], [2.662, 1.004, 22.897], [2.598, 7.885, 18.79], [5.776, 5.786, 18.248], [4.411, 7.403, 23.329], [4.411, 10.21, 23.27], [7.91, 10.212, 23.277], [7.913, 2.153, 23.328], [4.412, 4.96, 23.275], [3.129, 1.917, 18.382], [7.817, 3.68, 19.655], [2.75, 5.192, 14.668], [9.652, 5.007, 21.321], [9.603, 2.993, 17.828], [9.661, 7.728, 21.513], [9.661, 1.006, 22.9], [6.16, 10.255, 21.316], [8.87, 1.58, 15.368], [1.071, 8.006, 17.274], [6.423, 7.42, 19.132], [10.247, 5.926, 17.798], [2.662, 6.255, 22.902], [2.744, 9.726, 17.824], [4.417, 3.806, 19.757], [9.651, 10.256, 21.315], [6.279, 8.426, 17.395], [7.91, 4.962, 23.283], [6.161, 5.006, 21.32], [6.163, 1.005, 22.901], [10.401, 4.582, 15.333], [6.068, 3.448, 18.686], [4.511, 8.554, 19.522], [4.412, 2.151, 23.327], [0.912, 3.591, 21.801], [3.15, 2.365, 16.272], [2.594, 3.952, 19.001], [2.659, 5.002, 21.319], [10.236, 10.159, 18.22], [4.414, 8.84, 21.798], [2.662, 2.476, 21.51], [6.162, 7.728, 21.516], [2.659, 10.251, 21.314], [6.725, 1.545, 15.805], [9.537, 4.576, 19.113], [0.91, 10.21, 23.267], [0.913, 7.403, 23.327], [1.371, 8.886, 12.664], [8.086, 9.071, 19.532], [0.912, 8.84, 21.797], [7.945, 6.007, 15.264], [7.912, 3.596, 21.804], [10.478, 2.715, 16.108], [7.913, 7.404, 23.33], [4.412, 3.592, 21.801], [0.764, 3.7, 19.734], [4.344, 0.388, 18.465], [0.914, 2.151, 23.326], [9.66, 6.257, 22.904], [6.164, 2.478, 21.515], [6.86, 3.087, 16.871], [9.343, 10.165, 14.43], [6.163, 6.256, 22.905], [9.662, 2.48, 21.513], [0.911, 4.961, 23.272], [1.916, 2.682, 14.664], [9.788, 7.871, 18.447], [3.348, 6.706, 16.739], [2.662, 7.725, 21.512], [0.875, 8.293, 19.728], [7.911, 8.845, 21.801], [9.19, 3.284, 12.599], [8.706, 0.546, 19.17], [8.236, 7.53, 12.466], [5.885, 1.513, 19.032], [9.089, 8.448, 13.64], [0.665, 9.69, 15.237], [1.346, 1.254, 16.616], [9.581, 5.996, 14.634], [2.265, 5.897, 18.708], [5.247, 6.078, 15.17], [9.65, 0.674, 12.779], [1.746, 3.858, 17.06], [2.01, 3.986, 13.528], [1.412, 8.351, 14.291], [4.701, 5.629, 16.882], [8.269, 6.585, 19.19], [6.7, 7.094, 13.186], [4.274, 5.991, 12.857], [1.161, 9.998, 16.995], [3.114, 7.878, 14.395], [5.342, 3.13, 12.748]]}, "run_times": ["melt and quench of 2 cells with the learned potential PET-MAD, 64 runs (165 atoms): 3,810 to 7,407 s each on 4 vCPUs (AMD EPYC).", "r²SCAN relaxation, 127 runs (165 atoms): 298 to 1,766 s each on 16 vCPUs (AMD EPYC, Intel Xeon).", "HSE06 single point, 4 runs (165 atoms): 636 to 881 s each on 16 vCPUs (AMD EPYC, Intel Xeon)."]}